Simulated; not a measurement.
{"material": "Pd₃P on 4H-SiC(0001)", "family": "contacts to silicon carbide", "design": {"semiconductor": "4H-SiC", "face": "(0001)", "contact": "Pd3P"}, "name": "Pd₃P on 4H-SiC(0001)", "semiconductor": "4H-SiC", "semiconductor_face": "(0001)", "contact": "Pd3P", "contact_structure": "relaxed from COD 1539070", "contact_space_group": "Pnma", "spin": "none, so any magnetic order is left out", "terminating_element": null, "segregated_element": null, "method": "Periodic cells of alternating semiconductor and contact, each with two interfaces and its own orientation of the contact, which takes the strain. The learned potential PET-MAD chose each cell's endings and arrangement. Our DFT code then relaxed all but the semiconductor's middle in r²SCAN (PAW, 480 eV). A barrier joins r²SCAN's Fermi level to the bulk's HSE06 band edges through the electrostatic potential in that middle, with spin–orbit coupling in the valence edge. It is the named face's, and the interface energy is the mean of that face's and the opposite one's. The interface energy is against the bulk semiconductor and the strained contact, whose strain energy is the learned potential's, at the chemical potentials given, which are in the middle of any range that is left free, and against the pure element for any added atoms. That with no reservoir has each cell at the potentials that favour it least, of those that the two crystals allow. A relaxation has settled once its forces are under 0.12 eV/Å and the next step promises under 0.03 eV, or once they are under 0.35 eV/Å and two steps have gained under 0.03 eV.", "check_against_measurements": {"summary": "This method failed its comparison with measurements on such contacts. Against 8 published barriers of cleanly laid or reacted contacts on bare 6H-SiC, it was 0.39 eV off (root mean square), and 0.18 eV too high on average. Seven more, on oxygen-covered 3C-SiC, were 0.71 eV too low. Over all 15, the difference between two contacts was 0.51 eV off, which is worse than the 0.41 eV of predicting none, and had the right sign in only 12 of 23 pairs that differ by 0.2 eV or more. Most compounds, and interface energies, are unchecked. The calculated gaps are 0.11 to 0.14 eV under the measured ones in Hara's thesis (Kyoto University). So these values are this method's, and aren't known to be a real contact's.", "properties": {}}, "notes": ["on this polar face the barrier is rough, as the potential's slope in the semiconductor's middle is followed in a straight line to the face", "every interface is clean and at 0 K; the search lets the outer 3 to 4 Å of each crystal mix, which for a reactive metal can take up most or all of the contact, as that may be only 11 Å thick", "the search is short and can miss the lowest arrangement, and the barriers have no image lowering or band bending", "the k-mesh is shifted to leave out the zone's centre, so states at a band's very edge aren't sampled; a negative barrier means that the Fermi level lies in the band, and its size is rough", "VASP supplied the band edges' small steps from the k-mesh to the true extrema, and the spin–orbit shift", "the search could add or remove outer atoms, so the element that meets the contact needn't be the one that usually ends this face"], "electron_barrier_eV": 1.47, "hole_barrier_eV": 1.67, "hse06_band_gap_eV": 3.14, "interface_energy_J_per_m2": 1.06, "interface_energy_with_no_reservoir_J_per_m2": 1.49, "values_are": "means over the cells", "cells_without_a_result": 0, "barrier_standard_error_eV": 0.19, "barrier_standard_error_is": "from the 0.27 eV by which such a contact's cells usually scatter", "chemical_potentials_against_the_elements_eV": {"Si": -0.36, "C": -0.36, "Pd": -0.35, "P": -1.04}, "cells": [{"contact_face": "(110)", "contact_strains_percent": [2.1, -3.8], "area_angstrom2": 49.2, "formula": "C54P13Pd42Si60", "electron_barrier_eV": 1.42, "hole_barrier_eV": 1.72, "interface_energy_J_per_m2": 1.01, "rough_electron_barrier_at_the_opposite_face_eV": 1.04, "k_mesh": [6, 4, 1], "largest_force_eV_per_angstrom": 0.045, "relaxation_settled": true, "thickest_mixed_layer_angstrom": 0.0, "contact_atoms": 55, "contact_atoms_over_3.6_angstrom_from_the_semiconductors": 40, "structure_from_the_learned_potential": {"lattice_angstrom": [[0.0, 5.327, 0.0], [-9.227, 0.0, 0.0], [2.07, 0.639, 41.089]], "species": ["Pd", "Pd", "Pd", "Pd", "P", "Pd", "P", "Pd", "Pd", "Pd", "Pd", "Pd", "Pd", "Si", "Si", "Si", "Si", "Si", "Si", "C", "C", "C", "C", "C", "C", "Si", "Si", "Si", "Si", "Si", "Si", "C", "C", "C", "C", "C", "C", "Si", "Si", "Si", "Si", "Si", "Si", "C", "C", "C", "C", "C", "C", "Si", "Si", "Si", "Si", "Si", "Si", "C", "C", "C", "C", "C", "C", "Si", "Si", "Si", "Si", "Si", "Si", "C", "C", "C", "C", "C", "C", "Si", "Si", "Si", "Si", "Si", "Si", "C", "C", "C", "C", "C", "C", "Si", "Si", "Si", "Si", "Si", "Si", "C", "C", "C", "C", "C", "C", "Si", "Si", "Si", "Si", "Si", "Si", "C", "C", "C", "C", "C", "C", "Si", "Si", "Si", "Si", "Si", "Si", "C", "C", "C", "C", "C", "C", "Si", "Si", "Si", "Si", "Si", "Si", "Pd", "P", "Pd", "Pd", "Pd", "Pd", "P", "Pd", "Pd", "P", "Pd", "Pd", "Pd", "Pd", "P", "Pd", "Pd", "P", "Pd", "Pd", "Pd", "Pd", "P", "Pd", "Pd", "P", "Pd", "Pd", "Pd", "Pd", "P", "Pd", "Pd", "P", "Pd", "Pd", "Pd", "Pd", "P", "Pd", "Pd", "P"], "cartesian_positions_angstrom": [[-1.15, 2.396, -16.376], [-7.561, 2.609, -16.342], [-9.076, 5.031, -16.307], [-6.008, 5.187, -16.215], [-2.069, 0.317, -15.828], [-3.43, 3.784, -15.718], [-7.65, 0.829, -14.933], [-3.022, 1.438, -13.872], [-5.814, 1.977, -13.898], [-1.276, 4.574, -13.799], [-0.267, 1.919, -13.749], [-7.695, 4.057, -13.757], [-4.944, 4.658, -13.658], [-4.298, 2.831, -12.282], [-3.08, 5.012, -12.27], [-1.852, 2.827, -12.252], [-8.946, 0.134, -12.246], [-7.66, 2.285, -12.228], [-6.47, 0.189, -12.208], [-4.612, 2.66, -10.412], [-3.074, 0.0, -10.406], [-1.543, 2.661, -10.395], [-0.003, 5.321, -10.388], [-7.688, 2.659, -10.38], [-6.156, -0.0, -10.366], [-4.617, 4.437, -9.77], [-3.08, 1.772, -9.769], [-1.539, 4.438, -9.766], [-0.008, 1.776, -9.763], [-6.144, 1.78, -9.754], [-7.693, 4.43, -9.752], [-4.614, 4.437, -7.885], [-3.078, 1.769, -7.885], [-1.538, 4.439, -7.883], [-0.004, 1.775, -7.88], [-6.147, 1.778, -7.874], [-7.692, 4.434, -7.873], [-3.076, 3.548, -7.245], [-7.69, 0.888, -7.242], [-1.54, 0.886, -7.24], [-4.613, 0.884, -7.239], [-0.002, 3.55, -7.237], [-6.15, 3.551, -7.236], [-9.228, 3.551, -5.349], [-1.539, 0.887, -5.351], [-6.15, 3.552, -5.349], [-7.69, 0.888, -5.352], [-3.076, 3.55, -5.355], [-4.613, 0.886, -5.351], [-7.69, 4.439, -4.722], [-9.228, 1.775, -4.722], [-4.613, 4.438, -4.722], [-6.151, 1.775, -4.722], [-1.539, 4.438, -4.722], [-3.076, 1.775, -4.722], [-7.69, 4.44, -2.836], [-9.227, 1.776, -2.836], [-4.614, 4.44, -2.836], [-6.152, 1.776, -2.836], [-1.538, 4.44, -2.836], [-3.076, 1.776, -2.836], [-6.152, 5.327, -2.205], [-7.69, 2.664, -2.205], [-3.076, 5.327, -2.205], [-4.614, 2.664, -2.205], [0.0, 0.0, -2.205], [-1.538, 2.664, -2.205], [-6.152, 5.327, -0.312], [-7.69, 2.664, -0.312], [-3.076, 5.327, -0.312], [-4.614, 2.664, -0.312], [0.0, 0.0, -0.312], [-1.538, 2.664, -0.312], [-7.69, 4.44, 0.312], [-9.227, 1.776, 0.312], [-4.614, 4.44, 0.312], [-6.152, 1.776, 0.312], [-1.538, 4.44, 0.312], [-3.076, 1.776, 0.312], [-7.69, 4.44, 2.199], [-9.227, 1.776, 2.199], [-4.614, 4.44, 2.199], [-6.152, 1.776, 2.199], [-1.538, 4.44, 2.199], [-3.076, 1.776, 2.199], [-9.227, 3.552, 2.83], [-1.538, 0.888, 2.83], [-6.152, 3.552, 2.83], [-7.69, 0.888, 2.83], [-3.076, 3.552, 2.83], [-4.614, 0.888, 2.83], [-9.224, 3.548, 4.731], [-1.534, 0.888, 4.728], [-6.155, 3.554, 4.728], [-7.69, 0.886, 4.728], [-3.073, 3.556, 4.726], [-4.614, 0.894, 4.723], [-7.691, 4.441, 5.36], [-9.223, 1.771, 5.358], [-4.616, 4.445, 5.339], [-6.155, 1.778, 5.348], [-1.531, 4.44, 5.349], [-3.074, 1.779, 5.341], [-4.618, 4.449, 7.225], [-3.076, 1.779, 7.229], [-6.16, 1.784, 7.237], [-1.529, 4.436, 7.244], [-9.219, 1.765, 7.256], [-7.691, 4.445, 7.26], [-3.074, 5.325, 7.842], [-4.622, 2.675, 7.844], [-1.53, 2.653, 7.849], [-6.15, 0.013, 7.874], [-7.69, 2.671, 7.89], [-9.228, 5.322, 7.906], [-4.628, 2.687, 9.729], [-3.071, 5.32, 9.736], [-1.533, 2.623, 9.751], [-6.141, 0.028, 9.775], [-7.692, 2.686, 9.796], [-0.015, 5.307, 9.853], [-3.115, 1.773, 10.32], [-1.577, 4.391, 10.385], [-4.608, 4.448, 10.4], [-6.15, 1.806, 10.433], [-9.209, 1.775, 10.458], [-7.658, 4.466, 10.462], [-2.028, 3.238, 12.442], [-3.776, 1.335, 12.492], [-4.471, 4.47, 12.766], [-8.806, 1.806, 12.77], [-5.994, 1.998, 12.774], [-7.271, 4.71, 12.786], [-0.081, 4.04, 13.443], [-1.912, 0.396, 13.611], [-3.851, 2.126, 14.693], [-5.606, 3.676, 14.747], [-7.74, 2.978, 15.188], [-1.316, 3.22, 15.266], [-6.19, 0.515, 15.289], [-8.983, 0.314, 15.334], [-1.867, 1.046, 15.877], [-3.673, 4.769, 15.927], [-5.643, 3.047, 17.013], [-7.374, 1.393, 17.069], [-3.142, 1.932, 17.564], [-0.277, 2.064, 17.602], [-1.56, 4.757, 17.71], [-7.95, 4.554, 17.725], [-3.698, 4.105, 18.202], [-5.455, 0.378, 18.286], [-7.403, 2.044, 19.37], [-9.162, 3.659, 19.459], [-4.91, 3.199, 19.941], [-2.083, 3.043, 19.949], [-3.358, 0.401, 20.066], [-0.499, 0.511, 20.085], [-5.5, 1.033, 20.583], [-7.233, 4.701, 20.636], [0.028, 3.0, 21.735], [-1.766, 1.424, 21.766], [-6.668, 1.933, 22.361], [-3.851, 2.168, 22.366], [-5.124, 4.828, 22.426], [-2.312, 4.587, 22.423], [-7.249, 4.089, 22.909], [-9.02, 0.316, 22.951], [-1.716, 1.961, 24.084], [-3.319, 3.672, 24.27]]}, "structure_relaxed_in_r2scan": {"lattice_angstrom": [[0.0, 5.327, 0.0], [-9.227, 0.0, 0.0], [2.101, 0.609, 41.095]], "species": ["Pd", "Pd", "Pd", "Pd", "P", "Pd", "P", "Pd", "Pd", "Pd", "Pd", "Pd", "Pd", "Si", "Si", "Si", "Si", "Si", "Si", "C", "C", "C", "C", "C", "C", "Si", "Si", "Si", "Si", "Si", "Si", "C", "C", "C", "C", "C", "C", "Si", "Si", "Si", "Si", "Si", "Si", "C", "C", "C", "C", "C", "C", "Si", "Si", "Si", "Si", "Si", "Si", "C", "C", "C", "C", "C", "C", "Si", "Si", "Si", "Si", "Si", "Si", "C", "C", "C", "C", "C", "C", "Si", "Si", "Si", "Si", "Si", "Si", "C", "C", "C", "C", "C", "C", "Si", "Si", "Si", "Si", "Si", "Si", "C", "C", "C", "C", "C", "C", "Si", "Si", "Si", "Si", "Si", "Si", "C", "C", "C", "C", "C", "C", "Si", "Si", "Si", "Si", "Si", "Si", "C", "C", "C", "C", "C", "C", "Si", "Si", "Si", "Si", "Si", "Si", "Pd", "P", "Pd", "Pd", "Pd", "Pd", "P", "Pd", "Pd", "P", "Pd", "Pd", "Pd", "Pd", "P", "Pd", "Pd", "P", "Pd", "Pd", "Pd", "Pd", "P", "Pd", "Pd", "P", "Pd", "Pd", "Pd", "Pd", "P", "Pd", "Pd", "P", "Pd", "Pd", "Pd", "Pd", "P", "Pd", "Pd", "P"], "cartesian_positions_angstrom": [[-1.116, 2.331, -16.443], [-7.518, 2.649, -16.34], [-9.128, 4.989, -16.27], [-6.014, 5.191, -16.25], [-2.119, 0.317, -15.836], [-3.375, 3.728, -15.7], [-7.655, 0.845, -14.993], [-3.023, 1.452, -13.873], [-5.834, 1.973, -13.883], [-1.281, 4.578, -13.777], [-0.253, 1.924, -13.778], [-7.704, 4.088, -13.751], [-4.936, 4.661, -13.679], [-4.293, 2.838, -12.286], [-3.087, 5.016, -12.26], [-1.841, 2.823, -12.258], [-8.949, 0.155, -12.234], [-7.664, 2.293, -12.229], [-6.467, 0.194, -12.214], [-4.609, 2.66, -10.412], [-3.075, 0.0, -10.397], [-1.542, 2.666, -10.395], [0.0, 5.328, -10.379], [-7.69, 2.661, -10.378], [-6.157, 0.002, -10.368], [-4.616, 4.437, -9.772], [-3.077, 1.773, -9.768], [-1.538, 4.44, -9.764], [-0.007, 1.78, -9.761], [-6.144, 1.78, -9.759], [-7.692, 4.434, -9.753], [-4.615, 4.438, -7.881], [-3.077, 1.773, -7.879], [-1.537, 4.44, -7.876], [-0.004, 1.777, -7.874], [-6.146, 1.78, -7.873], [-7.691, 4.437, -7.869], [-3.077, 3.55, -7.246], [-7.689, 0.889, -7.244], [-1.54, 0.887, -7.242], [-4.612, 0.886, -7.242], [-0.002, 3.551, -7.238], [-6.15, 3.552, -7.238], [-9.228, 3.551, -5.348], [-1.538, 0.887, -5.349], [-6.151, 3.552, -5.347], [-7.689, 0.888, -5.351], [-3.076, 3.55, -5.352], [-4.613, 0.886, -5.349], [-7.689, 4.44, -4.722], [-9.227, 1.775, -4.722], [-4.613, 4.439, -4.722], [-6.151, 1.775, -4.723], [-1.538, 4.439, -4.722], [-3.076, 1.775, -4.723], [-7.69, 4.44, -2.836], [-9.227, 1.776, -2.836], [-4.614, 4.44, -2.836], [-6.152, 1.776, -2.836], [-1.538, 4.44, -2.836], [-3.076, 1.776, -2.836], [-6.152, 5.327, -2.205], [-7.69, 2.664, -2.205], [-3.076, 5.327, -2.205], [-4.614, 2.664, -2.205], [0.0, 0.0, -2.205], [-1.538, 2.664, -2.205], [-6.152, 5.327, -0.312], [-7.69, 2.664, -0.312], [-3.076, 5.327, -0.312], [-4.614, 2.664, -0.312], [0.0, 0.0, -0.312], [-1.538, 2.664, -0.312], [-7.69, 4.44, 0.312], [-9.227, 1.776, 0.312], [-4.614, 4.44, 0.312], [-6.152, 1.776, 0.312], [-1.538, 4.44, 0.312], [-3.076, 1.776, 0.312], [-7.69, 4.44, 2.199], [-9.227, 1.776, 2.199], [-4.614, 4.44, 2.199], [-6.152, 1.776, 2.199], [-1.538, 4.44, 2.199], [-3.076, 1.776, 2.199], [-9.227, 3.552, 2.83], [-1.538, 0.888, 2.83], [-6.152, 3.552, 2.83], [-7.69, 0.888, 2.83], [-3.076, 3.552, 2.83], [-4.614, 0.888, 2.83], [-9.228, 3.547, 4.728], [-1.54, 0.887, 4.725], [-6.16, 3.552, 4.725], [-7.695, 0.885, 4.725], [-3.079, 3.555, 4.721], [-4.621, 0.892, 4.72], [-7.696, 4.441, 5.362], [-9.229, 1.771, 5.358], [-4.622, 4.444, 5.341], [-6.162, 1.776, 5.353], [-1.537, 4.438, 5.348], [-3.082, 1.778, 5.338], [-4.627, 4.446, 7.221], [-3.09, 1.777, 7.22], [-6.17, 1.78, 7.24], [-1.539, 4.433, 7.237], [-9.232, 1.768, 7.256], [-7.7, 4.445, 7.259], [-3.084, 5.321, 7.837], [-4.635, 2.673, 7.848], [-1.549, 2.651, 7.85], [-6.157, 0.008, 7.885], [-7.7, 2.673, 7.899], [-9.238, 5.322, 7.905], [-4.646, 2.678, 9.723], [-3.086, 5.312, 9.718], [-1.558, 2.624, 9.758], [-6.146, 0.022, 9.783], [-7.709, 2.69, 9.804], [-0.024, 5.314, 9.84], [-3.145, 1.751, 10.295], [-1.585, 4.408, 10.368], [-4.613, 4.433, 10.416], [-6.168, 1.802, 10.46], [-9.23, 1.779, 10.468], [-7.672, 4.473, 10.472], [-1.955, 3.235, 12.404], [-3.771, 1.348, 12.469], [-4.41, 4.463, 12.795], [-8.791, 1.797, 12.777], [-5.985, 2.049, 12.815], [-7.241, 4.782, 12.79], [-0.031, 4.056, 13.416], [-1.892, 0.389, 13.59], [-3.826, 2.14, 14.685], [-5.589, 3.71, 14.735], [-7.726, 2.975, 15.143], [-1.316, 3.277, 15.241], [-6.179, 0.524, 15.313], [-8.989, 0.326, 15.368], [-1.872, 1.11, 15.844], [-3.674, 4.792, 15.934], [-5.632, 2.99, 16.974], [-7.402, 1.379, 17.062], [-3.149, 1.903, 17.584], [-0.279, 2.162, 17.568], [-1.552, 4.837, 17.699], [-7.929, 4.542, 17.725], [-3.657, 4.083, 18.191], [-5.447, 0.316, 18.287], [-7.379, 2.058, 19.331], [-9.133, 3.687, 19.487], [-4.896, 3.203, 19.915], [-2.055, 3.052, 19.922], [-3.347, 0.391, 20.088], [-0.467, 0.536, 20.059], [-5.51, 1.052, 20.547], [-7.223, 4.7, 20.652], [0.06, 2.927, 21.72], [-1.778, 1.4, 21.735], [-6.636, 1.927, 22.368], [-3.823, 2.242, 22.347], [-5.09, 4.883, 22.396], [-2.272, 4.576, 22.441], [-7.183, 4.082, 22.919], [-8.993, 0.251, 22.932], [-1.69, 1.928, 24.048], [-3.248, 3.651, 24.305]]}}, {"contact_face": "(010)", "contact_strains_percent": [2.2, 2.1], "area_angstrom2": 32.8, "formula": "C36P10Pd30Si40", "electron_barrier_eV": 1.52, "hole_barrier_eV": 1.61, "interface_energy_J_per_m2": 1.11, "rough_electron_barrier_at_the_opposite_face_eV": 1.12, "k_mesh": [6, 4, 1], "largest_force_eV_per_angstrom": 0.11, "relaxation_settled": true, "thickest_mixed_layer_angstrom": 0.0, "contact_atoms": 40, "contact_atoms_over_3.6_angstrom_from_the_semiconductors": 32, "structure_from_the_learned_potential": {"lattice_angstrom": [[0.0, 5.327, 0.0], [-6.152, 0.0, 0.0], [1.197, -1.571, 43.135]], "species": ["Pd", "Pd", "P", "P", "Pd", "Pd", "Pd", "Pd", "Si", "Si", "Si", "Si", "C", "C", "C", "C", "Si", "Si", "Si", "Si", "C", "C", "C", "C", "Si", "Si", "Si", "Si", "C", "C", "C", "C", "Si", "Si", "Si", "Si", "C", "C", "C", "C", "Si", "Si", "Si", "Si", "C", "C", "C", "C", "Si", "Si", "Si", "Si", "C", "C", "C", "C", "Si", "Si", "Si", "Si", "C", "C", "C", "C", "Si", "Si", "Si", "Si", "C", "C", "C", "C", "Si", "Si", "Si", "Si", "C", "C", "C", "C", "Si", "Si", "Si", "Si", "P", "P", "Pd", "Pd", "Pd", "Pd", "Pd", "Pd", "Pd", "P", "Pd", "P", "Pd", "Pd", "Pd", "Pd", "Pd", "P", "P", "Pd", "Pd", "Pd", "Pd", "Pd", "Pd", "P", "Pd", "P", "Pd", "Pd", "Pd", "Pd"], "cartesian_positions_angstrom": [[-1.822, 4.143, -15.921], [-4.891, 2.827, -15.913], [-5.827, 4.992, -15.854], [-2.766, 1.984, -15.815], [-4.47, 0.741, -14.0], [-1.666, 0.853, -13.925], [-6.161, 3.895, -13.663], [-3.123, 3.266, -13.586], [-3.06, 5.177, -12.329], [-4.881, 2.5, -12.247], [-1.306, 2.558, -12.242], [-6.14, 0.39, -12.208], [-3.074, 5.32, -10.454], [-4.629, 2.654, -10.378], [-1.53, 2.656, -10.376], [-6.151, 0.015, -10.366], [-3.079, 1.77, -9.789], [-4.616, 4.435, -9.782], [-1.534, 4.437, -9.778], [-6.153, 1.778, -9.703], [-3.077, 1.767, -7.898], [-4.61, 4.439, -7.894], [-1.541, 4.439, -7.892], [-6.153, 1.777, -7.844], [-3.076, 3.546, -7.25], [-6.151, 3.557, -7.235], [-4.61, 0.884, -7.237], [-1.543, 0.884, -7.236], [-6.151, 3.556, -5.348], [-1.541, 0.886, -5.35], [-3.076, 3.548, -5.358], [-4.611, 0.886, -5.35], [-4.611, 4.439, -4.72], [-6.152, 1.775, -4.723], [-1.54, 4.439, -4.72], [-3.076, 1.775, -4.719], [-4.614, 4.44, -2.836], [-6.152, 1.776, -2.836], [-1.538, 4.44, -2.836], [-3.076, 1.776, -2.836], [-3.076, 5.327, -2.205], [-4.614, 2.664, -2.205], [0.0, 0.0, -2.205], [-1.538, 2.664, -2.205], [-3.076, 5.327, -0.312], [-4.614, 2.664, -0.312], [0.0, 0.0, -0.312], [-1.538, 2.664, -0.312], [-4.614, 4.44, 0.312], [-6.152, 1.776, 0.312], [-1.538, 4.44, 0.312], [-3.076, 1.776, 0.312], [-4.614, 4.44, 2.199], [-6.152, 1.776, 2.199], [-1.538, 4.44, 2.199], [-3.076, 1.776, 2.199], [-6.152, 3.552, 2.83], [-1.538, 0.888, 2.83], [-3.076, 3.552, 2.83], [-4.614, 0.888, 2.83], [-6.151, 3.552, 4.729], [-1.538, 0.886, 4.727], [-3.073, 3.554, 4.729], [-4.614, 0.892, 4.729], [-4.613, 4.443, 5.343], [-6.157, 1.775, 5.35], [-1.535, 4.439, 5.353], [-3.072, 1.777, 5.347], [-4.612, 4.444, 7.232], [-3.07, 1.779, 7.24], [-0.012, 1.776, 7.247], [-1.533, 4.44, 7.255], [-4.616, 2.661, 7.841], [-3.075, 5.33, 7.86], [-6.143, 5.329, 7.874], [-1.545, 2.671, 7.894], [-4.623, 2.652, 9.71], [-3.082, 5.325, 9.762], [-6.124, 5.335, 9.795], [-1.564, 2.689, 9.84], [-4.594, 4.394, 10.372], [-6.143, 1.799, 10.406], [-3.12, 1.766, 10.42], [-1.532, 4.505, 10.419], [-1.546, 0.096, 12.571], [-4.57, 3.693, 12.585], [-0.198, 2.093, 12.697], [-3.471, 1.522, 12.722], [-5.909, 4.925, 14.014], [-2.812, 4.13, 14.029], [-1.785, 1.451, 15.035], [-4.884, 2.361, 15.082], [-4.032, 5.188, 16.341], [-3.073, 3.004, 16.395], [-0.95, 3.95, 16.361], [-0.004, 0.802, 16.392], [-4.9, 2.414, 17.798], [-1.834, 1.401, 17.773], [-2.771, 4.083, 18.67], [-5.843, 5.072, 18.669], [-0.6, 2.562, 20.033], [-4.591, 3.444, 20.037], [-1.512, 0.37, 20.035], [-3.667, 1.254, 20.041], [-5.864, 5.054, 21.425], [-2.786, 4.086, 21.43], [-4.912, 2.398, 22.295], [-1.834, 1.416, 22.295], [-4.034, 5.181, 23.786], [-3.066, 3.022, 23.653], [-0.941, 3.97, 23.789], [-0.001, 0.804, 23.658], [-4.881, 2.426, 25.012], [-1.815, 1.397, 25.014], [-2.755, 4.069, 26.103], [-5.844, 5.097, 26.144]]}, "structure_relaxed_in_r2scan": {"lattice_angstrom": [[0.0, 5.327, 0.0], [-6.152, 0.0, 0.0], [1.202, -1.564, 43.118]], "species": ["Pd", "Pd", "P", "P", "Pd", "Pd", "Pd", "Pd", "Si", "Si", "Si", "Si", "C", "C", "C", "C", "Si", "Si", "Si", "Si", "C", "C", "C", "C", "Si", "Si", "Si", "Si", "C", "C", "C", "C", "Si", "Si", "Si", "Si", "C", "C", "C", "C", "Si", "Si", "Si", "Si", "C", "C", "C", "C", "Si", "Si", "Si", "Si", "C", "C", "C", "C", "Si", "Si", "Si", "Si", "C", "C", "C", "C", "Si", "Si", "Si", "Si", "C", "C", "C", "C", "Si", "Si", "Si", "Si", "C", "C", "C", "C", "Si", "Si", "Si", "Si", "P", "P", "Pd", "Pd", "Pd", "Pd", "Pd", "Pd", "Pd", "P", "Pd", "P", "Pd", "Pd", "Pd", "Pd", "Pd", "P", "P", "Pd", "Pd", "Pd", "Pd", "Pd", "Pd", "P", "Pd", "P", "Pd", "Pd", "Pd", "Pd"], "cartesian_positions_angstrom": [[-1.781, 4.079, -15.93], [-4.893, 2.839, -15.921], [-5.825, 4.987, -15.832], [-2.778, 1.983, -15.842], [-4.49, 0.76, -13.971], [-1.655, 0.872, -13.973], [-6.166, 3.9, -13.656], [-3.123, 3.252, -13.584], [-3.033, 5.189, -12.35], [-4.893, 2.509, -12.243], [-1.297, 2.556, -12.232], [-6.172, 0.395, -12.206], [-3.069, 5.327, -10.458], [-4.634, 2.657, -10.371], [-1.527, 2.661, -10.364], [-6.151, 0.021, -10.358], [-3.08, 1.777, -9.796], [-4.614, 4.439, -9.792], [-1.534, 4.441, -9.779], [-6.153, 1.779, -9.702], [-3.077, 1.766, -7.893], [-4.609, 4.441, -7.891], [-1.541, 4.441, -7.883], [-6.153, 1.777, -7.836], [-3.076, 3.544, -7.256], [-6.15, 3.558, -7.243], [-4.609, 0.883, -7.242], [-1.544, 0.884, -7.24], [-6.151, 3.554, -5.348], [-1.542, 0.884, -5.347], [-3.076, 3.546, -5.356], [-4.611, 0.883, -5.348], [-4.612, 4.438, -4.725], [-6.152, 1.774, -4.728], [-1.54, 4.438, -4.725], [-3.076, 1.773, -4.724], [-4.614, 4.44, -2.836], [-6.152, 1.776, -2.836], [-1.538, 4.44, -2.836], [-3.076, 1.776, -2.836], [-3.076, 5.327, -2.205], [-4.614, 2.664, -2.205], [0.0, 0.0, -2.205], [-1.538, 2.664, -2.205], [-3.076, 5.327, -0.312], [-4.614, 2.664, -0.312], [0.0, 0.0, -0.312], [-1.538, 2.664, -0.312], [-4.614, 4.44, 0.312], [-6.152, 1.776, 0.312], [-1.538, 4.44, 0.312], [-3.076, 1.776, 0.312], [-4.614, 4.44, 2.199], [-6.152, 1.776, 2.199], [-1.538, 4.44, 2.199], [-3.076, 1.776, 2.199], [-6.152, 3.552, 2.83], [-1.538, 0.888, 2.83], [-3.076, 3.552, 2.83], [-4.614, 0.888, 2.83], [-6.151, 3.55, 4.72], [-1.537, 0.886, 4.718], [-3.072, 3.551, 4.721], [-4.614, 0.891, 4.722], [-4.612, 4.443, 5.343], [-6.157, 1.776, 5.352], [-1.534, 4.44, 5.353], [-3.07, 1.777, 5.35], [-4.61, 4.443, 7.22], [-3.069, 1.777, 7.234], [-0.01, 1.778, 7.239], [-1.53, 4.445, 7.243], [-4.614, 2.663, 7.844], [-3.076, 5.328, 7.865], [-6.138, 5.331, 7.877], [-1.542, 2.678, 7.896], [-4.616, 2.655, 9.699], [-3.076, 5.326, 9.758], [-6.119, 5.332, 9.781], [-1.55, 2.69, 9.825], [-4.591, 4.392, 10.374], [-6.133, 1.793, 10.418], [-3.108, 1.771, 10.421], [-1.524, 4.499, 10.415], [-1.547, 0.074, 12.562], [-4.586, 3.676, 12.572], [-0.154, 2.0, 12.727], [-3.4, 1.609, 12.732], [-5.958, 4.798, 14.039], [-2.868, 4.244, 14.047], [-1.771, 1.485, 15.064], [-4.873, 2.334, 15.102], [-4.05, 5.194, 16.385], [-3.091, 3.02, 16.404], [-0.974, 3.947, 16.419], [-0.019, 0.78, 16.4], [-4.888, 2.373, 17.814], [-1.819, 1.435, 17.792], [-2.793, 4.103, 18.682], [-5.855, 5.054, 18.682], [-0.598, 2.588, 20.034], [-4.586, 3.434, 20.045], [-1.502, 0.39, 20.037], [-3.658, 1.242, 20.046], [-5.882, 5.026, 21.445], [-2.807, 4.131, 21.448], [-4.897, 2.367, 22.27], [-1.815, 1.458, 22.272], [-4.053, 5.159, 23.811], [-3.084, 3.016, 23.648], [-0.972, 3.977, 23.805], [-0.009, 0.797, 23.652], [-4.902, 2.405, 24.985], [-1.837, 1.406, 24.982], [-2.744, 4.065, 26.144], [-5.84, 5.068, 26.156]]}}], "notes_on_the_results": {"notes": ["the search could add or remove atoms at the chemical potentials given, as if from a reservoir, and the interface energy includes what that gained; had the two crystals been their only source, with pure elements left over, the same cells would give 1.49 J/m², or less if those elements reacted in turn"]}, "run_times": ["structure search with the learned potential PET-MAD, 2 runs (116 to 169 atoms): 796 to 953 s each on 16 vCPUs (AMD EPYC).", "r²SCAN relaxation in our DFT code, 2 runs (116 to 169 atoms): 101 to 261 s each on 16 vCPUs (AMD EPYC).", "r²SCAN single point in our DFT code (169 atoms): 835 s on 16 vCPUs (AMD EPYC).", "r²SCAN single point in our DFT code (116 atoms): 101 s on 16 vCPUs (AMD EPYC)."]}